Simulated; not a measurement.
{"formula": "MgAg2ZnGa", "space_group": "P3m1", "property": "optical response and colour of a metal", "method": {"name": "r²SCAN", "program": "dft", "known_error": "In our tests on 21 metals, its reflectance near 633 nm missed the measured one by 4 percentage points in the median, but by 19 to 28 in copper, TiN and AuAl₂, and in an earlier test by 38 in VN."}, "notes": ["The spectrum is that of independent particles, without local fields or spin–orbit coupling. The free electrons' damping isn't calculated, but taken as 0.1 eV. The transitions between bands are smeared by 0.1 eV, and their lifetimes, which would smooth peaks and dips, are left out.", "A reflectance is a flat surface's at normal incidence, and the colour is that of its mirror reflection in daylight. They and ε are means over polarisations. The film is free-standing and has that mean ε, and the sunlight is AM1.5G. The sphere is far smaller than the wavelength, and a value for a range is a mean over photon energy.", "r²SCAN puts the filled d bands of Ag too high, so any transitions from them begin too low, in a true metal by some tenths of an eV.", "The lowest plasmon is taken as the first energy at which ε₁ rises through zero with an ε₂ under 2, or under 5 if that zero is sharp. The strongest peak of energy loss can lie far higher. Over 8 eV ε₁ often grazes zero, so the plasmon can be many eV wide, and another zero could have counted. Its energy hasn't been tested against measurement."], "structure": {"cell": {"a": 4.5, "c": 5.22}, "sites": [["Mg", "1a", 0, 0, 0], ["Ag", "1b", "1/3", "2/3", 0.1428], ["Ag", "1c", "2/3", "1/3", 0.8442], ["Zn", "1b", "1/3", "2/3", 0.6334], ["Ga", "1c", "2/3", "1/3", 0.3564]], "relaxed_in": "r²SCAN", "starting_structure": "a calculated one from the Alexandria database"}, "values": {"unscreened_plasma_energy_of_free_electrons_eV": 6.65, "least_unscreened_plasma_energy_over_polarisations_eV": 6.55, "polarisation_of_plasmon_and_onset": "none, as they are those of the mean ε", "lowest_plasmon_eV": 10.1, "interband_onset_eV": null, "reflectance_percent": {"450 nm": 70, "550 nm": 60, "633 nm": 57, "650 nm": 56}, "permittivity_at_633_nm": {"ε1": -0.63, "ε2": 27}, "interband_ε2": {"0.5 eV": 5.7, "0.75 eV": 20, "1 eV": 16, "1.25 eV": 10, "1.5 eV": 11, "2 eV": 26, "3 eV": 12, "5 eV": 3.3}, "plasmonic_quality_−ε1/ε2_at_633_nm": 0.02, "colour_CIELAB": {"L*": 82, "a*": -1, "b*": -7, "C*": 7}, "sunlight_absorbed_by_an_opaque_piece_percent": 35, "daylight_through_a_10_nm_film_percent": 16, "width_of_hyperbolic_range_eV": 0.0, "absorption_of_a_small_sphere_in_water_um2_per_um3": {"400 to 700 nm": 11, "700 to 1350 nm": 7.0}, "mean_interband_ε2_from_800_to_2500_nm": 13}, "ground_state": {"method": "r²SCAN", "program": "dft", "energy_above_hull_meV_per_atom": 69, "magnetic_order": "none"}, "notes_on_the_results": {"notes": ["The free electrons' plasma energy is 6.65 eV (6.6 across c and 6.8 along c). The mean ε₁ first rises through zero at 1.47 eV, but with an ε₂ of 12 that is too damped to count as a plasmon. The lowest zero that is sharp, or has little loss, is the plasmon at 10.10 eV.", "Up to 8 eV, the mean ε₂ of the transitions between bands has local peaks of 20 at 0.8 eV and 26 at 2.0 eV. It is already over 1 at 0.3 eV, the lowest energy that is looked at, so no onset is given. A clear window, in which it stays under 1 just above the plasmon, is looked for only where the plasmon lies under 5 eV.", "At 633 nm, by axis, ε is 2.5 + 20i across c and −6.9 + 41i along c. Depending on the polarisation, it reflects 51% across c and 67% along c, a contrast of 16 points.", "Between 0.5 and 5 eV, a small sphere of it in water absorbs with its most prominent peak at 1.41 eV, where its cross-section for each volume is 14 μm² per μm³ and ε is −2.6 + 9.4i for the polarisation that absorbs most. By 5 eV that cross-section has risen further, to 160. The sphere's plasmon needs ε₁ near −3.5 and a small ε₂.", "From 1.87 eV to 2.37 eV, ε₁ is negative for one polarisation and positive for another, and that is the widest of several such stretches. But to count as hyperbolic it has to be larger in size than ε₂ in both, and no such range is 0.05 eV wide. Within that stretch it comes nearest at 2.04 eV, where ε is 2.8 + 20i across c and −11 + 39i along c."]}, "run_times": {"this_property": ["r²SCAN single point with independent-particle optics (5 atoms, 900 k-points, 66 bands, k·p interpolation between the k-points): 52 s on 4 vCPUs (AMD EPYC)."]}}